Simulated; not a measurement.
{"formula": "AgCuGeSe3", "space_group": "Cc", "property": "point defect", "of": {"defect": "interstitial H"}, "method": {"name": "HSE06 supercell at one k-point, with the atoms held where r²SCAN left them after a search in PBEsol, and corrected for its size", "program": "VASP 6.6.1, with our DFT code for the band gap and the permittivities, and pydefect 0.10.1 for the correction", "known_error": "Hydrogen's levels were 0.09 eV from measured ones on average in eight semiconductors; those tests had no host whose gap r²SCAN closes."}, "notes": ["Only its likeliest places were calculated, so a lower one may have been missed. Only the nearest neighbours are listed, so longer bonds may be left out.", "The remaining notes are on the crystal's structure and ground state.", "r²SCAN puts Cu's and Ag's filled d levels too high, so such a compound's gap is typically 0.6 to 1.1 eV too narrow, and can close."], "caution": "Some of these results are doubtful; see the notes after them.", "structure": {"cell": {"a": 7.029, "b": 12.172, "c": 7.079, "beta": 111.36}, "sites": [["Ag", "4a", 0, 0.2505, 0], ["Cu", "4a", -0.0023, 0.0849, 0.4864], ["Ge", "4a", 0.0222, 0.417, 0.5151], ["Se", "4a", 0.3703, 0.0724, 0.6349], ["Se", "4a", 0.3823, 0.4305, 0.6252], ["Se", "4a", 0.4028, 0.2474, 0.103]], "relaxed_in": "r²SCAN", "starting_structure": "a calculated one from the Materials Project"}, "values": {"host_band_gap_eV": 0.45, "stable_charges": [1, 0], "further_charges_may_be_stable": true, "transition_levels": [{"charges": "+1/0", "above_valence_band_eV": null, "below_conduction_band_eV": null}]}, "ground_state": {"method": "r²SCAN", "program": "our DFT code", "energy_above_hull_meV_per_atom": 20, "magnetic_order": "none"}, "notes_on_the_results": {"notes": ["Charges from +1 to −1 were calculated, in a supercell of 48 atoms whose images lie 10.8 Å apart. There, at one mean-value k-point, away from Γ, VASP relaxed eleven defect structures with PBEsol, and then, with r²SCAN, the best at each charge that the defect held. A relaxation stops, often at its first step in the second functional, once it is predicted to gain under 4 meV more in the first or 8 meV in the second, and that gain is counted. One that runs out of steps may have up to 50 meV left. The size correction (after Kumagai and Oba) uses a static permittivity of 12.9 to 15.9 by axis, from our DFT code's perturbation theory with r²SCAN. That functional gives this crystal a direct gap of only 0.15 eV, so the permittivity is a rough one, from a coarse k-mesh that avoids the points of high symmetry.", "VASP then ran HSE06 on two of the defect's structures and on the perfect cell, with the atoms held. Those are the states that were stable in r²SCAN or might become so, and the hybrid hasn't tested any other charge. The valence-band top is the perfect cell's highest level, moved by r²SCAN's step from its k-point to the true top, and the gap of 0.5 eV is HSE06's by our DFT code.", "As the Fermi level rises through the gap, the defect's charge goes from +1 to 0. (+1/0) isn't settled: at a charge of 0, not every starting structure settled in the search for a distortion that traps its electron. It isn't known whether the defect can turn negative.", "Counting from the valence-band top, the study from r²SCAN's energies, in the same gap, has (+1/0) not settled.", "At a charge of +1, it has 1 Se at 1.53 Å, and one Ag atom has moved 0.7 Å away from it.", "These further numbers aren't settled. By HSE06's own states, at +1 and 0, (+1/0) lies 0.42 eV inside the conduction band. The energy of so spread an electron depends on the cell. At its one k-point, the perfect crystal's lowest empty level lies 0.65 eV above the conduction-band bottom, and the electron gains up to 0.12 eV by exchange with itself."]}, "run_times": {"this_property": ["Our DFT code, r²SCAN single point (12 atoms, 32 k-points): 19 s on 4 vCPUs (AMD EPYC).", "Our DFT code, HSE06 single point with band energies, 2 runs (12 atoms, 63 k-points): 5.2 min (bands at 4 k-points) and 10 min (bands at 5 k-points) on 16 vCPUs.", "Our DFT code, HSE06 single point (12 atoms, 63 k-points): 2.1 min on 16 vCPUs (AMD EPYC).", "Our DFT code, r²SCAN single point with band energies (12 atoms, 4×4×4 k-mesh, bands at 4 k-points): 10 s on 16 vCPUs (Intel Xeon).", "Our DFT code, r²SCAN DFPT permittivity and Born charges with their ground state (12 atoms, 3×3×3 k-mesh): 13 min on 4 vCPUs (AMD EPYC).", "Our DFT code, r²SCAN DFPT Γ-point phonons with their ground state (12 atoms, 3×3×3 k-mesh): 2.2 min on 4 vCPUs (AMD EPYC 9R45).", "pydefect, finite-size charge corrections, 12 runs: 2 to 3 s each on 4 vCPUs, summing to 25 s.", "Its runs, timed or not, include those on the perfect crystal, and the semilocal search for the defect's structures."]}}